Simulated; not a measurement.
{"formula": "YZrZn10", "space_group": "Pmmm", "property": "orbital make-up of the electronic states", "method": {"name": "r²SCAN, with Löwdin's projections of the states", "program": "our DFT code", "known_error": "In our tests on 61 crystals, our DFT code and VASP agreed within 0.05 eV on a centre and 1 point on a share nine times in ten, but another choice of orbitals often changes a share by 10 to 60% of itself, and typically moves a centre by 0.1 eV, or by 0.3 for an early metal's d and 0.7 for a metal's p."}, "notes": ["Our DFT code projects the states on free atoms' orbitals, made orthogonal by Löwdin's method, and our own script averages over energy, so counts and shares are approximate.", "A shell's centre is the mean energy of the middle 80% of its filled states, over all its element's atoms, and its marks are the means around their 10% and 90% points. Its count includes its share of the bonds, so a formally empty shell has one too.", "In our tests against measurement (in arXiv:1505.05245 and arXiv:2007.11150), r²SCAN put the d states of Zn and Cd 1.6 to 3.2 eV too high.", "Energies are from the Fermi level, and states are counted down to −17 eV. A shell may have gaps between its marks, so its centre is a mean and needn't be a level. Weight in a distant band can pull a mark far out, and the centre too.", "Densities of states are of both spins, and are converged to about 5%, except beside narrow peaks and in dips. Those at the Fermi level are averaged over about 0.1 eV, so beside a steep edge they take in its tail.", "The d shell of Y is wide enough to take in part of the neighbours' states, so its weight in the filled states and at the Fermi level can be too high."], "caution": "Some of these results are doubtful; see the notes after them.", "structure": {"cell": {"a": 4.099, "b": 5.198, "c": 8.982}, "sites": [["Y", "1a", 0, 0, 0], ["Zr", "1g", 0, 0.5, 0.5], ["Zn", "1d", 0.5, 0, 0.5], ["Zn", "1f", 0.5, 0.5, 0], ["Zn", "2q", 0, 0, 0.3414], ["Zn", "2r", 0, 0.5, 0.175], ["Zn", "4v", 0.5, 0.2528, 0.2554]], "relaxed_in": "r²SCAN", "starting_structure": "a calculated one from the Alexandria database"}, "values": {"filled_shells": {"Y 4d": {"electrons_per_atom": 2.8, "centre_eV": -2.26, "lower_mark_eV": -7.0, "upper_mark_eV": -0.4}, "Zr 4d": {"electrons_per_atom": 3.8, "centre_eV": -1.78, "lower_mark_eV": -6.0, "upper_mark_eV": -0.3}, "Zn 3d": {"electrons_per_atom": 10.0, "centre_eV": -7.83, "lower_mark_eV": -8.6, "upper_mark_eV": -7.2}}, "states_at_the_fermi_level_per_eV_per_atom": 0.3, "mean_states_per_eV_per_atom_in_ranges_from_the_fermi_level": {"−1.5 to 0 eV": 0.4, "−0.3 to 0 eV": 0.32, "0 to 0.3 eV": 0.26, "0 to 1.5 eV": 0.32}, "shares_at_the_fermi_level_percent": {"Zr 4d": 35, "Y 4d": 23, "Zn 3d": 2, "the rest": 40}, "states_at_the_fermi_level_per_eV_per_atom_of_its_element": {"Y 4d": 0.83, "Zr 4d": 1.26, "Zn 3d": 0.008}}, "ground_state": {"method": "r²SCAN", "program": "our DFT code", "energy_above_hull_meV_per_atom": 41, "magnetic_order": "none"}, "notes_on_the_results": {"notes": ["Within 1.5 eV of the Fermi level the density of states, per eV and atom and averaged over about 0.1 eV, is highest (0.50) at −1.10 eV. Within 1.5 eV of the Fermi level it is lowest (0.26) at +0.20 eV.", "The rest of the states lies in shells that aren't named, such as most elements' outer s, or in no orbital, as between the atoms. At the Fermi level it is so large that the named shells are a poor description. Most metals' empty p shells aren't projected on, so their neighbours' counts and shares take in part of that weight."]}, "run_times": {"this_property": ["Our DFT code, r²SCAN single point with density of states (12 atoms, 252 k-points, 1,664-point k-mesh for the density of states): 32 s on 16 vCPUs (AMD EPYC)."]}}